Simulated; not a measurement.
{"formula": "C13H16N4O5", "space_group": "Cc", "property": "refractive index and optical absorption", "method": {"name": "r²SCAN+rVV10 by independent particles, moved to HSE06's gap, without excitons, local fields, phonons or spin–orbit coupling", "program": "dft", "known_error": "In our tests on three crystals of molecules or rare-gas atoms the refractive index was 6 to 9% too high, partly because their relaxed cells are denser than the measured ones."}, "notes": ["Local fields, which are strong in a molecule or a molecular ion, would lower the index most along its bonds, and can halve the birefringence, though they hardly changed a carbonate's.", "The onsets rest on HSE06's gap, which is too narrow in such crystals, and leave out excitons, which lower a real edge and so take back much of that error, or reverse it. In our two tests, that gap lay 0.3 and 0.4 eV above the measured edge of absorption.", "The remaining notes are on the crystal's structure and ground state.", "In a crystal of molecules, the gap in r²SCAN+rVV10 was typically 35 to 45% narrower than by G₀W₀ in our tests."], "structure": {"cell": {"a": 10.885, "b": 8.611, "c": 14.327, "beta": 108.21}, "sites": [["C", "4a", 0, 0.0198, 0], ["C", "4a", 0.037, 0.241, 0.2268], ["C", "4a", 0.0529, 0.3587, 0.2967], ["C", "4a", 0.1124, 0.1083, 0.2522], ["C", "4a", 0.1416, 0.3426, 0.3902], ["C", "4a", 0.2016, 0.0888, 0.345], ["C", "4a", 0.2042, 0.2636, 0.7186], ["C", "4a", 0.2156, 0.2073, 0.4142], ["C", "4a", 0.2547, 0.3086, 0.0889], ["C", "4a", 0.282, 0.4704, 0.2052], ["C", "4a", 0.3533, 0.3971, 0.8569], ["C", "4a", 0.3648, 0.348, 0.2431], ["C", "4a", 0.4436, 0.3422, 0.3425], ["H", "4a", 0.0007, 0.4323, 0.8226], ["H", "4a", 0.0285, 0.1373, 0.0244], ["H", "4a", 0.0428, 0.4843, 0.5572], ["H", "4a", 0.0851, 0.0545, 0.5135], ["H", "4a", 0.1012, 0.0174, 0.1979], ["H", "4a", 0.1373, 0.2362, 0.759], ["H", "4a", 0.1549, 0.4335, 0.4449], ["H", "4a", 0.1525, 0.2864, 0.6418], ["H", "4a", 0.2209, 0.254, 0.0176], ["H", "4a", 0.2595, -0.0158, 0.3638], ["H", "4a", 0.2712, 0.1671, 0.7246], ["H", "4a", 0.353, 0.1012, 0.5128], ["H", "4a", 0.3926, 0.1437, 0.1649], ["H", "4a", 0.4384, 0.1318, -0.008], ["H", "4a", 0.4362, 0.4739, 0.0385], ["H", "4a", 0.4663, 0.2452, 0.6549], ["O", "4a", 0.0188, 0.2635, 0.8836], ["O", "4a", 0.2993, 0.1965, 0.5062], ["O", "4a", 0.3523, 0.2825, 0.9077], ["O", "4a", 0.4524, 0.0501, 0.0412], ["O", "4a", 0.4788, 0.0124, 0.7702], ["N", "4a", 0.2128, 0.4458, 0.1099], ["N", "4a", 0.2772, 0.4026, 0.7604], ["N", "4a", 0.3454, 0.2459, 0.1657], ["N", "4a", 0.4291, 0.474, 0.3951]], "relaxed_in": "r²SCAN+rVV10", "starting_structure": "a measured one from the Crystallography Open Database"}, "values": {"refractive_index_at_long_wavelengths": 1.77, "electronic_permittivity": 3.12, "refractive_index_at_589_nm": 1.81, "refractive_index_at_589_nm_by_polarisation": {"at 22° from a": 1.6, "along b": 1.86, "at 40° from c": 1.96}, "birefringence_at_long_wavelengths": 0.319, "birefringence_at_589_nm": 0.362, "abbe_number": 23, "onset_of_direct_absorption_at_1_per_μm_eV": 3.97, "onset_above_band_gap_eV": 0.02, "onset_of_direct_absorption_at_10_per_μm_eV": 4.53, "direct_absorption_at_589_nm_per_μm": 0, "efficiency_of_an_ideal_solar_cell_0.5_μm_thick_by_direct_absorption_percent": 0.0}, "ground_state": {"method": "r²SCAN+rVV10", "program": "dft", "energy_above_hull_meV_per_atom": 166, "magnetic_order": "none"}, "notes_on_the_results": {"notes": ["Every transition is moved up by 0.80 eV, which makes the least direct gap 3.95 eV, as in HSE06. That is also its band gap.", "The transition across r²SCAN+rVV10's least direct gap, at Γ, is weak: its Kane energy 2|p|²/m is 0.03 eV, as a mean over polarisations. The first transition at that point whose mean Kane energy is 1 eV or more lies 0.64 eV higher.", "The polarisations' onsets lie close together: their spread, from where one reaches 1 per μm to where all do, is 0.04 eV.", "Up to 11 eV, the mean ε₂, smoothed by 0.1 eV, has 6 peaks, of which the lowest in energy and the most prominent are 3.2 at 4.7 eV, 2.1 at 5.2 eV, 6.1 at 5.9 eV and 1.5 at 7.2 eV."]}, "run_times": {"this_property": ["HSE06 single point with band energies (76 atoms, 9 k-points, bands at 5 k-points): 47 s on 16 vCPUs (Intel Xeon).", "r²SCAN+rVV10 single point with independent-particle optics (76 atoms, 30 k-points, 285 bands, k·p interpolation between the k-points): 92 s on 16 vCPUs (Intel Xeon).", "r²SCAN+rVV10 single point with independent-particle optics (76 atoms, 30 k-points, 1 k-point for the optics, 102 empty bands): 60 s on 16 vCPUs (Intel Xeon).", "Together these used 53 vCPU-minutes."]}}